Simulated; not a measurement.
{"formula": "Li6CdI8", "space_group": "Fm-3m", "property": "relaxed structure and formation energy", "method": {"name": "r²SCAN+rVV10", "program": "our DFT code"}, "notes": ["A learned potential took the relaxation's first steps, and DFT finished it. No distortion of lower symmetry was looked for, except any that an order of spins or orbitals brings, so the crystal may be unstable against one.", "The values with spin–orbit coupling rest on a further run, with no atom moved. All the others leave it out. In our tests on six compounds, our DFT code and VASP differed by 0.01 eV per atom on average in the coupling's effect on the formation energy.", "The hull is built from a list of measured and predicted phases of these elements, in the same method. Most of those were relaxed by a learned potential and then loosely by DFT, which in a few left the potential's cell as it was.", "A label such as I1 counts that element's sites, in the structure's order.", "The formation energy is relative to bcc Li, hcp Cd and solid I₂.", "Our list of phases has no other structure of this formula, so none was compared.", "The gap of a halide in r²SCAN+rVV10 is typically 25 to 35% too narrow, by our tests.", "With spin–orbit coupling a gap in r²SCAN+rVV10 is usually too narrow, so it needn't be nearer the real one than the gap without."], "values": {"formation_energy_eV_per_atom": -1.233, "energy_above_hull_meV_per_atom": 2, "cohesive_energy_eV_per_atom": 2.74, "band_gap_eV": 2.72, "gap_is_direct": true, "least_direct_gap_eV": 2.72, "density_g_per_cm3": 4.54, "volume_Å3_per_atom": 28.53, "magnetic_order": "none", "formation_energy_with_spin_orbit_eV_per_atom": -1.218, "band_gap_with_spin_orbit_eV": 2.46, "least_direct_gap_with_spin_orbit_eV": 2.46, "dimensions_of_bonding": 3, "is_polar": false, "nearest_neighbours_Å": {"Cd–I": 2.99, "Li–I": 2.99}, "neighbours": {"Li": "6 I at 2.99 Å [LiI₆ octahedron]", "Cd": "6 I at 2.99 Å [CdI₆ octahedron]", "I1": "6 Li at 2.99 Å", "I2": "1 Cd at 2.99 Å and 4 Li at 2.99 Å"}, "lowest_mixture_of_other_formulas": [{"formula": "LiI", "space_group": "Fm-3m", "share_of_atoms": 0.8, "formation_energy_eV_per_atom": -1.365, "structure_is_from": "the Materials Project"}, {"formula": "CdI2", "space_group": "P6_3mc", "share_of_atoms": 0.2, "formation_energy_eV_per_atom": -0.71, "structure_is_from": "the Materials Project"}], "energy_above_that_mixture_meV_per_atom": 2}, "structure": {"cell": {"a": 11.962}, "sites": [["Li", "24d", 0, 0.25, 0.25], ["Cd", "4a", 0, 0, 0], ["I", "8c", 0.25, 0.25, 0.25], ["I", "24e", 0.2497, 0, 0]], "relaxed_in": "r²SCAN+rVV10", "before_relaxation": {"source": "a calculated one, made by putting other elements into a structure from the Materials Project or the Crystallography Open Database and relaxing it with the learned potential PET-OMat", "space_group": "Fm-3m", "cell": {"a": 12.107}, "sites": [["Li", "24d", 0, 0.25, 0.25], ["Cd", "4a", 0, 0, 0], ["I", "8c", 0.25, 0.25, 0.25], ["I", "24e", 0.249, 0, 0]]}}, "notes_on_the_results": {"notes": ["Through its 6 I, Li shares edges with 8 Li and 2 Cd, and corners with 6 Li (Li–I–Li 180°). Through its 6 I, Cd shares edges with 12 Li.", "No moments survive from a start with parallel spins.", "The band gap is direct, at Γ. The valence bands are as high at a point near k = (0.4, 0.4, 0), to within 0.01 eV. Here k is in the reciprocal axes of the conventional cell."], "on_the_method": {"known_error": "On compounds with a large volume per atom in our tests, it missed measured formation enthalpies by 0.06 eV per atom and volumes by 1.7% on average. Its competing phases and elements may have used any of our builds. Put on one zero, their energies agreed within 0.13 meV per atom in nine of ten, but about one magnetic run in fifty ended in another state."}}, "run_times": {"relaxation_and_ground_state": ["The learned potential PET-MAD, first guess at the structure, which DFT may not use (15 atoms): 12 s on 4 vCPUs (Intel Xeon).", "Our DFT code, r²SCAN+rVV10 single point, 3 runs (15 atoms): from 7 s (16 k-points) to 14 s (3×3×3 k-mesh, spin-polarised) on 4 vCPUs (Intel Xeon), summing to 32 s.", "Our DFT code, r²SCAN+rVV10 relaxation (15 atoms, 3×3×3 k-mesh, 4 steps): 12 s on 4 vCPUs (Intel Xeon).", "Our DFT code, r²SCAN+rVV10 single point with band energies (15 atoms, 3×3×3 k-mesh, bands at 22 k-points): 7 s on 16 vCPUs (Intel Xeon).", "Our DFT code, r²SCAN+rVV10 single point with band energies (15 atoms, 3×3×3 k-mesh, bands at 9 k-points): 10 s on 4 vCPUs (Intel Xeon).", "Our DFT code, r²SCAN+rVV10+SOC single point with band energies, 2 runs (15 atoms, 16 k-points): 8 s (bands at 8 k-points) and 10 s (with a search for the band edges over many further k-points) on 16 vCPUs (Intel Xeon).", "Together these used 11 vCPU-minutes."]}}